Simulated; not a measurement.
{"formula": "MgV2Ir3Sb3", "space_group": "Cc", "property": "Bader charges", "method": {"name": "r²SCAN, with Bader's analysis of the density", "program": "our DFT code", "known_error": "In our tests on over 100 crystals, our DFT code's and VASP's mean charges of an element differed by 0.01 e in the median, and by about 0.3 e at most, in perchlorates, where our DFT code's match a calculation with all the electrons."}, "notes": ["Sites are numbered by element in the order of the structure's list, and are given only where an element's atoms differ by 0.05 e or more.", "A Bader charge is not an oxidation state: in a salt it's usually smaller, and in an alloy it also counts how the atoms share the space.", "Our own script averages the atoms' charges, and gives any maximum of the density on a bond between two like atoms of a non-metal or metalloid to those atoms.", "The values leave out spin–orbit coupling."], "caution": "The crystal's structure or ground state is in some doubt; see the notes after the results.", "values": {"mean_charges_e": {"Mg": 1.63, "V": 1.25, "Ir": -1.58, "Sb": 0.2}, "charges_of_unlike_sites_e": {"Ir1": -1.63, "Ir2": -1.56, "Ir3": -1.55, "Sb1": 0.18, "Sb2": 0.19, "Sb3": 0.24}, "mean_basin_volumes_Å3": {"Mg": 5.7, "V": 11.0, "Ir": 24.8, "Sb": 22.7}}, "structure": {"cell": {"a": 7.468, "b": 12.908, "c": 7.493, "beta": 109.67}, "sites": [["Mg", "4a", 0, 0.0855, 0], ["V", "4a", 0.0018, 0.2513, 0.5078], ["V", "4a", 0.0069, 0.4163, 0.0078], ["Ir", "4a", 0.3616, 0.4039, 0.1126], ["Ir", "4a", 0.3722, 0.2391, 0.6403], ["Ir", "4a", 0.3982, 0.0836, 0.1393], ["Sb", "4a", 0.2443, 0.0768, 0.7599], ["Sb", "4a", 0.2499, 0.2449, 0.2626], ["Sb", "4a", 0.2649, 0.4192, 0.7463]], "relaxed_in": "r²SCAN", "starting_structure": "a calculated one from the Open Quantum Materials Database"}, "ground_state": {"method": "r²SCAN", "program": "our DFT code", "energy_above_hull_meV_per_atom": 0, "magnetic_order": "none"}, "notes_on_the_results": {"notes": ["The remaining notes are on the crystal's structure and ground state.", "The ground state's band edges weren't searched for again with spin–orbit coupling, so its gap with that may be too wide.", "In r²SCAN, a gap as narrow as this crystal's is often half the real one, or less."]}, "run_times": {"this_property": ["Our DFT code, r²SCAN single point with Bader charges (18 atoms, 5×5×5 k-mesh): 76 s on 16 vCPUs (Intel Xeon)."]}}